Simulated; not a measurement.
{"formula": "TaNb4Pt", "space_group": "P2_1/m", "property": "electric field gradients and quadrupole couplings", "method": {"name": "r²SCAN", "program": "dft", "known_error": "These runs use's own PAW data, which differ from the ground state's."}, "notes": ["The gradients are for atoms at rest. Vzz is the tensor's principal value of largest size. A coupling is the size of eQVzz/h, for the isotope's tabulated quadrupole moment Q (Stone, IAEA, INDC(NDS)-0833, 2021). A site's number counts its element's sites in the structure's order.", "Spin–orbit coupling is left out, which can move the gradients at and beside Ta and Pt. In our tests it moved some heavy elements' by next to nothing, and Bi's in Bi₂Se₃ by over half.", "We haven't compared a gradient at Pt with measurement, so the known error doesn't cover it."], "values": {"sites": {"Ta": {"Vzz_1e21_V_per_m2": 13.3, "asymmetry": 0.28, "isotope": "181Ta", "quadrupole_coupling_size_MHz": 1022, "highest_NQR_line_MHz": 217}, "Nb1": {"Vzz_1e21_V_per_m2": 9.18, "asymmetry": 0.12, "isotope": "93Nb", "quadrupole_coupling_size_MHz": 71.0, "highest_NQR_line_MHz": 11.8}, "Nb2": {"Vzz_1e21_V_per_m2": 5.27, "asymmetry": 0.37, "isotope": "93Nb", "quadrupole_coupling_size_MHz": 40.8, "highest_NQR_line_MHz": 6.71}, "Nb3": {"Vzz_1e21_V_per_m2": 6.03, "asymmetry": 0.29, "isotope": "93Nb", "quadrupole_coupling_size_MHz": 46.7, "highest_NQR_line_MHz": 7.73}, "Pt": {"Vzz_1e21_V_per_m2": 3.61, "asymmetry": 0.28, "Vzz_axis": "at 37° to its shortest bond (to Ta)"}}}, "structure": {"cell": {"a": 2.797, "b": 9.334, "c": 7.974, "beta": 90.02}, "sites": [["Ta", "2e", 0.0133, 0.25, 0.4944], ["Nb", "2a", 0, 0, 0], ["Nb", "2e", 0.3344, 0.25, 0.8357], ["Nb", "4f", 0.3343, 0.504, 0.3334], ["Pt", "2e", 0.6716, 0.25, 0.1688]], "relaxed_in": "r²SCAN", "starting_structure": "a calculated one from the Alexandria database"}, "ground_state": {"method": "r²SCAN", "program": "dft", "energy_above_hull_meV_per_atom": 92, "magnetic_order": "none"}, "notes_on_the_results": {"notes": ["By Löwdin's projections in the DFT code, Pt's d orbitals hold 8.80 electrons, and dxy + dx²−y² − (dxz + dyz)/2 − dz² is +0.01, with z along the axis of Vzz. These counts move charge from anions to cations, so they compare only between sites with like neighbours, and to about 0.03 electron. A positive imbalance makes Vzz more positive, but uneven p orbitals, which aren't counted, often outweigh it.", "The gradient at Pt is what is left of large parts that cancel.", "At Ta, Nb1, Nb2 and Nb3, a coarser mesh of k-points may change the gradient by up to a quarter, or by 0.04 × 10²¹ V/m² where it is small."]}, "run_times": {"this_property": ["r²SCAN single point with electric field gradients (12 atoms, 900 k-points): 6.9 min on 4 vCPUs (Intel Xeon).", "r²SCAN single point with electric field gradients on a coarser k-mesh as a check (12 atoms, 416 k-points): 45 s on 4 vCPUs (Intel Xeon).", "r²SCAN single point (12 atoms, 416 k-points): 19 s on 16 vCPUs (AMD EPYC).", "Together these used 36 vCPU-minutes."]}}